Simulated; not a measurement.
{"formula": "Hg2VO3(AsO4)", "space_group": "Cm", "property": "Bader charges", "method": {"name": "r²SCAN, with Bader's analysis of the density", "program": "our DFT code", "known_error": "In our tests on over 100 crystals, our DFT code's and VASP's mean charges of an element differed by 0.01 e in the median, and by about 0.3 e at most, in perchlorates, where our DFT code's match a calculation with all the electrons."}, "notes": ["Sites are numbered by element in the order of the structure's list, and are given only where an element's atoms differ by 0.05 e or more.", "A Bader charge is not an oxidation state: in a salt it's usually smaller, and in an alloy it also counts how the atoms share the space.", "Our own script averages the atoms' charges, and gives any maximum of the density on a bond between two like atoms of a non-metal or metalloid to those atoms.", "The values leave out spin–orbit coupling.", "The remaining notes are on the crystal's structure and ground state.", "The gap in r²SCAN is typically 20 to 30% too narrow, by our tests."], "values": {"mean_charges_e": {"Hg": 1.24, "V": 2.28, "As": 2.85, "O": -1.09}, "charges_of_unlike_sites_e": {"O1": -0.99, "O2": -1.22, "O3": -1.15, "O4": -1.15, "O5": -0.98}, "mean_basin_volumes_Å3": {"Hg": 19.0, "V": 7.5, "As": 7.7, "O": 15.2}}, "structure": {"cell": {"a": 7.298, "b": 9.067, "c": 4.953, "beta": 103.08}, "sites": [["Hg", "4b", 0, 0.2012, 0], ["V", "2a", 0.2863, 0, 0.5802], ["As", "2a", 0.7275, 0, 0.4105], ["O", "2a", 0.1193, 0, 0.2813], ["O", "2a", 0.5113, 0, 0.4923], ["O", "2a", 0.8905, 0, 0.71], ["O", "4b", 0.2391, 0.3453, 0.2268], ["O", "4b", 0.2671, 0.1524, 0.7686]], "relaxed_in": "r²SCAN", "starting_structure": "a calculated one from the Open Quantum Materials Database"}, "ground_state": {"method": "r²SCAN", "program": "our DFT code", "energy_above_hull_meV_per_atom": 14, "magnetic_order": "none"}, "run_times": {"this_property": ["Our DFT code, r²SCAN single point with Bader charges (11 atoms, 256 k-points): 68 s on 4 vCPUs (Intel Xeon)."]}}